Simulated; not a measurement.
{"formula": "Ce2NbReN6", "space_group": "P2_1/c", "property": "optical response and colour of a metal", "method": {"name": "r²SCAN", "program": "dft", "known_error": "In our tests on 21 metals, its reflectance near 633 nm missed the measured one by 4 percentage points in the median, but by 19 to 28 in copper, TiN and AuAl₂, and in an earlier test by 38 in VN."}, "notes": ["The spectrum is that of independent particles, without local fields or spin–orbit coupling. The free electrons' damping isn't calculated, but taken as 0.1 eV. The transitions between bands are smeared by 0.1 eV, and their lifetimes, which would smooth peaks and dips, are left out.", "A reflectance is a flat surface's at normal incidence, and the colour is that of its mirror reflection in daylight. They and ε are means over polarisations. The film is free-standing and has that mean ε, and the sunlight is AM1.5G. The sphere is far smaller than the wavelength, and a value for a range is a mean over photon energy.", "Correlation, which makes the electrons of a narrow f band heavier, is left out, so the real plasma energies are probably lower. r²SCAN misplaces the f levels of Ce, so the transitions from or to them are unreliable.", "The lowest plasmon is taken as the first energy at which ε₁ rises through zero with an ε₂ under 2, or under 5 if that zero is sharp. The strongest peak of energy loss can lie far higher. Over 8 eV ε₁ often grazes zero, so the plasmon can be many eV wide, and another zero could have counted. Its energy hasn't been tested against measurement.", "The remaining notes are on the crystal's structure and ground state.", "r²SCAN leaves the 4f electron of trivalent Ce at the Fermi level, which can make an insulator a metal. A partly filled 4f shell has several states in r²SCAN, and a calculation can end in one that is up to 0.1 eV per atom above the lowest."], "structure": {"cell": {"a": 5.526, "b": 5.626, "c": 9.626, "beta": 125.03}, "sites": [["Ce", "4e", 0.2455, 0.0495, 0.7498], ["Nb", "2a", 0, 0, 0], ["Re", "2d", 0.5, 0, 0.5], ["N", "4e", 0.1609, 0.1935, 0.4582], ["N", "4e", 0.2649, 0.704, 0.457], ["N", "4e", 0.3359, 0.0198, 0.2544]], "relaxed_in": "r²SCAN", "starting_structure": "a calculated one from the Alexandria database"}, "values": {"unscreened_plasma_energy_of_free_electrons_eV": 2.62, "least_unscreened_plasma_energy_over_polarisations_eV": 2.36, "polarisation_of_plasmon_and_onset": "in the direction in which the crystal conducts best", "lowest_plasmon_eV": 13.9, "interband_onset_eV": null, "reflectance_percent": {"450 nm": 44, "550 nm": 43, "633 nm": 42, "650 nm": 42}, "permittivity_at_633_nm": {"ε1": 8.7, "ε2": 14}, "interband_ε2": {"0.5 eV": 32, "0.75 eV": 23, "1 eV": 18, "1.25 eV": 13, "1.5 eV": 9.6, "2 eV": 14, "3 eV": 12, "5 eV": 7.6}, "colour_CIELAB": {"L*": 72, "a*": -1, "b*": -1, "C*": 1}, "sunlight_absorbed_by_an_opaque_piece_percent": 55, "daylight_through_a_10_nm_film_percent": 30, "width_of_hyperbolic_range_eV": 0.0, "absorption_of_a_small_sphere_in_water_um2_per_um3": {"400 to 700 nm": 14, "700 to 1350 nm": 7.2}, "mean_interband_ε2_from_800_to_2500_nm": 18}, "ground_state": {"method": "r²SCAN", "program": "dft", "energy_above_hull_meV_per_atom": 31, "magnetic_order": "none"}, "notes_on_the_results": {"notes": ["The free electrons' plasma energy is 2.62 eV (2.8 nearly perpendicular to the bc plane, 2.7 along b and 2.4 at 7° from c). The plasmon is given for light polarised in the direction in which the crystal conducts best. That polarisation's ε₁ first rises through zero at 0.86 eV, but with an ε₂ of 20 that is too damped to count as a plasmon. The lowest zero that is sharp, or has little loss, is the plasmon at 13.90 eV.", "Up to 8 eV, the mean ε₂ of the transitions between bands has a local peak of 15 at 2.4 eV. For light polarised in the direction in which the crystal conducts best, the ε₂ of the transitions between bands is already over 1 at 0.3 eV, the lowest energy that is looked at, so no onset is given. A clear window, in which it stays under 1 just above the plasmon, is looked for only where the plasmon lies under 5 eV.", "At 633 nm, depending on the polarisation, the reflectance runs from 41 to 44%, a contrast of 3 points.", "Between 0.5 and 5 eV, a small sphere of it in water absorbs with its most prominent peak at 1.35 eV, where its cross-section for each volume is 9.2 μm² per μm³ and ε is 1.9 + 11i for the polarisation that absorbs most. By 5 eV that cross-section has risen further, to 52. The sphere's plasmon needs ε₁ near −3.5 and a small ε₂.", "From 0.83 eV to 1.27 eV, ε₁ is negative for one polarisation and positive for another. But to count as hyperbolic it has to be larger in size than ε₂ in both, and no such range is 0.05 eV wide. Within that stretch it comes nearest at 1.12 eV, where ε is −2.0 + 19i nearly perpendicular to the ab plane and 3.3 + 15i along b."]}, "run_times": {"this_property": ["r²SCAN single point with independent-particle optics (20 atoms, 240 k-points, 60-point k-mesh for the optics, 231 bands, k·p interpolation between the k-points): 37 s on 16 vCPUs (AMD EPYC)."]}}